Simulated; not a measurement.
{"formula": "Fe5Ni5Ir2", "space_group": "C2/m", "property": "magnetocrystalline anisotropy and orbital moments", "method": {"name": "r²SCAN with spin–orbit coupling, in the projected form, by second variation, summed by tetrahedra, without the spins' canting", "program": "dft", "known_error": "On 20 ferromagnetic metals in our tests, given their measured structures and orders, it had the measured easy direction for 16 and the anisotropy constant within a factor of two for 10, but another order can reverse its sign. r²SCAN has no unique form for spins that can tilt. On 60 random magnets with small cells, in the DFT code but with smearing, older PAW data and coarser k-meshes, the spin–orbit part in its multicollinear form, which we trust less, differed from the projected form's by a median of 21%, and had the other sign for 6."}, "notes": ["The anisotropy field is 2K/M, the magnetic hardness is √(K/μ₀M²), and the bound on the energy product is for a coercivity as large as that field.", "With so heavy an element, second variation can be a third off a self-consistent result.", "The anisotropy is for 0 K, and includes the dipolar energy. We haven't tested the orbital moments against measurements.", "An element's sites are numbered as they come in the structure.", "The remaining notes are on the crystal's structure and ground state.", "r²SCAN puts the magnetic metals Cr, Fe and Co too low in energy beside many of their compounds, so one that has been made can seem unstable, most of all where that element is among its competing phases.", "r²SCAN can give a metal moments that are too large, or that the real one lacks, and can choose the wrong order."], "caution": "The crystal's structure or ground state is in some doubt; see the notes after the results.", "structure": {"cell": {"a": 11.202, "b": 3.695, "c": 7.834, "beta": 117.97}, "sites": [["Fe", "2a", 0, 0, 0], ["Fe", "4i", 0.0817, 0, 0.7555], ["Fe", "4i", 0.2428, 0, 0.2383], ["Ni", "2d", 0, 0.5, 0.5], ["Ni", "4i", 0.3314, 0, 0.0033], ["Ni", "4i", 0.4225, 0, 0.7578], ["Ir", "4i", 0.1652, 0, 0.5054]], "relaxed_in": "r²SCAN", "starting_structure": "a calculated one from the Alexandria database"}, "values": {"anisotropy_constant_MJ_per_m3": 7.62, "anisotropy_energy_meV_per_magnetic_atom": 0.68, "easy_axis": "[0.35 0 1]", "hard_axis": "[1 0 −0.06]", "direction_is_clear_of_the_k_point_error": true, "anisotropy_field_T": 12, "magnetic_hardness_parameter": 1.9, "bound_on_the_energy_product_kJ_per_m3": 526, "spin_magnetisation_T": 1.63, "orbital_moments_μB": {"spins along [0.35 0 1]": {"Fe1": 0.05, "Fe2": 0.063, "Fe3": 0.073, "Ni1": 0.034, "Ni2": 0.054, "Ni3": 0.052, "Ir": 0.063}, "spins along b": {"Fe1": 0.054, "Fe2": 0.074, "Fe3": 0.068, "Ni1": 0.048, "Ni2": 0.046, "Ni3": 0.044, "Ir": 0.075}}}, "ground_state": {"method": "r²SCAN", "program": "dft", "energy_above_hull_meV_per_atom": 85, "magnetic_order": "ferromagnetic", "kind_of_order_is_decided_in_this_method": false}, "notes_on_the_results": {"notes": ["Spin–orbit coupling is added to the collinear state by second variation. In r²SCAN the spin moments within atomic spheres are Fe1 2.96, Fe2 3.15, Fe3 3.11, Ni1 0.77, Ni2 0.85, Ni3 0.84, Ir 0.59 μB. The magnetic atoms are taken to be those of Fe1, Fe2, Fe3, Ni1, Ni2 and Ni3.", "The easiest direction is [0.35 0 1]. Spins along b cost 0.68 meV per magnetic atom more, and along [1 0 −0.06], the hardest, 0.73. The barrier between the first two is K = 7.62 MJ/m³, to within about 0.22 from the k-points and how they are summed.", "In meV per magnetic atom, the energy along b less that along [0.35 0 1] is made of +0.69 from spin–orbit coupling in second variation with smearing, −0.01 from removing the smearing and +0.00 from the dipolar fields between the atoms (without a sample's shape). Half the change in each element's spin–orbit energy is Fe −0.17, Ni +0.05, Ir +0.75. That splits what two elements cause together equally between them, and would add up to the first part if second order were exact.", "Orbital moments are means over a site's atoms, projected on orthogonalised (Löwdin) atomic orbitals, in second variation, and positive where parallel to the atom's spin.", "The dipolar part is summed over the spin density of the run without spin–orbit coupling. It leaves out each atom's field on itself, taking an atom to be all the points that lie nearest to it.", "In its projected form, r²SCAN sees the spin density only along the direction that is being tested, so a tilt of the spins away from that direction has no exchange field. Symmetry lets the spins cant when they lie along some of these directions. The projected form leaves out the energy of that canting, which can exceed the whole anisotropy, and reverse its sign.", "The finest k-mesh has 2,304 points. The directions' energies are summed on it by tetrahedra, which have no smearing but converge more slowly with the k-mesh. The density, the spin and orbital moments and the elements' shares have a Gaussian smearing of 0.1 eV. The PAW data and the cutoff, of 627 eV, are the defaults of the DFT code.", "The remaining notes are on the crystal's structure and ground state.", "The magnetic order is undecided, since the lowest states are too close to rank with confidence."]}, "run_times": {"this_property": ["r²SCAN single point (12 atoms, 288 k-points, spin-polarised): 36 s on 8 vCPUs (Intel Xeon).", "NumPy and SciPy, dipolar sum over the spin density: 5 s on 8 vCPUs (Intel Xeon).", "r²SCAN single point with force-theorem magnetic anisotropy, continued from the converged state (12 atoms, 288 k-points, 2,304-point k-mesh for the non-self-consistent bands, spin-polarised): 7.1 min on 8 vCPUs (Intel Xeon).", "Together these used 62 vCPU-minutes."]}}